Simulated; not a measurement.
{"formula": "MgZn7O8", "space_group": "Cm", "property": "refractive index and optical absorption", "method": {"name": "r²SCAN by independent particles, moved to HSE06's gap, without excitons, local fields, phonons or spin–orbit coupling", "program": "dft", "known_error": "In our tests on 54 crystals with direct gaps over 1.2 eV, it missed the refractive index measured below the gap by 3% on average, while Abbe numbers were about a quarter too high, and absorption near the edge was often only half the measured."}, "notes": ["The onsets share the error of HSE06's gap. In our tests on 31 oxides and halides of Zn, Cd, Ga, In, Ge, Sn or Sb, HSE06's gap was nearly always narrower than the measured one, by 0.55 eV on average.", "The remaining notes are on the crystal's structure and ground state.", "The gap of an oxide of Zn, Cd, In or tetravalent Sn in r²SCAN is often half the real one."], "values": {"refractive_index_at_long_wavelengths": 1.89, "electronic_permittivity": 3.58, "refractive_index_at_589_nm": 1.97, "birefringence_at_long_wavelengths": 0.009, "birefringence_at_589_nm": 0.009, "abbe_number": 12, "onset_of_direct_absorption_at_1_per_μm_eV": 2.84, "onset_above_band_gap_eV": 0.02, "onset_of_direct_absorption_at_10_per_μm_eV": 3.53, "direct_absorption_at_589_nm_per_μm": 0, "efficiency_of_an_ideal_solar_cell_0.5_μm_thick_by_direct_absorption_percent": 6.5}, "structure": {"cell": {"a": 10.398, "b": 6.478, "c": 7.649, "beta": 132.82}, "sites": [["Mg", "2a", 0, 0, 0], ["Zn", "2a", 0.0854, 0, 0.6678], ["Zn", "2a", 0.5023, 0, 0.0019], ["Zn", "2a", 0.5832, 0, 0.6656], ["Zn", "4b", 0.2499, 0.2514, 0.4994], ["Zn", "4b", 0.3349, 0.2482, 0.167], ["O", "2a", 0.1894, 0, 0.9999], ["O", "2a", 0.2754, 0, 0.6672], ["O", "2a", 0.6926, 0, 0.0006], ["O", "2a", 0.775, 0, 0.6682], ["O", "4b", 0.0245, 0.2493, 0.166], ["O", "4b", 0.441, 0.2505, 0.5001]], "relaxed_in": "r²SCAN", "starting_structure": "an ordered model of a disordered alloy, made by putting other elements into a structure from the Materials Project or the Crystallography Open Database and relaxing it with the learned potential PET-OMat"}, "ground_state": {"method": "r²SCAN", "program": "dft", "energy_above_hull_meV_per_atom": 12, "magnetic_order": "none"}, "notes_on_the_results": {"notes": ["Every transition is moved up by 1.28 eV, which makes the least direct gap 2.82 eV, as in HSE06. That is also its band gap.", "The transition across r²SCAN's least direct gap, at Γ, is allowed: its Kane energy 2|p|²/m is 3.21 eV, as a mean over polarisations. That is summed over the 2 transitions within about 0.03 eV of the lowest. Another strong transition lies only 0.08 eV higher, and isn't counted.", "Some polarisation reaches 1 per μm at 2.83 eV, and at 2.91 eV all of them do, a spread of 0.08 eV. The first polarisation lies along b and the last along a, 90° apart.", "Up to 10 eV, the mean ε₂, smoothed, has a peak of 2.6 at 9.1 eV.", "Sunlight (AM1.5G) offers 2.9 mA/cm² above the band gap of 2.82 eV, of which a film 500 nm thick on a mirror, with no reflection at its front, absorbs 2.8. With only the radiative loss of a perfect absorber with that gap, a film's efficiency would be 6.5%."]}, "run_times": {"this_property": ["HSE06 single point with band energies (16 atoms, 45 k-points, bands at 4 k-points): 25 s on 16 vCPUs (AMD EPYC).", "r²SCAN single point with independent-particle optics, 2 runs (16 atoms, 100 k-points): 26 s (1 k-point for the optics, 23 empty bands) and 10 min (44 empty bands) on 4 vCPUs (AMD EPYC).", "Together these used 50 vCPU-minutes."]}}